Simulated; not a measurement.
{"formula": "Ag2HgSiSe2S2", "space_group": "C2", "property": "lattice thermal conductivity", "of": {"temperature_K": 600}, "method": {"name": "the phonons' Boltzmann equation with three-phonon, four-phonon and isotope scattering, and wave-like tunnelling between branches, on forces from r²SCAN", "program": "The DFT code, phono3py 4.13 and FourPhonon 1.3, with our own scripts for the force constants", "known_error": "In our tests near 300 K, some in PBEsol, crystals that were too anharmonic for this method or had imaginary modes came out at 0.3 to 4 times the measured value."}, "notes": ["Se and S are ordered here on sites with like surroundings, over which a real sample may mix them at random. The conductivity is the ordered model's. Scattering by disorder is left out, so the disordered alloy's may be several times lower, above all where it mixes unlike masses.", "Wavevectors q are in the reciprocal axes of the conventional cell.", "The values leave out spin–orbit coupling.", "The remaining notes are on the crystal's structure and ground state.", "r²SCAN puts Cu's and Ag's filled d levels too high, so such a compound's gap is typically 0.6 to 1.1 eV too narrow, and can close."], "caution": "Some of these results are doubtful; see the notes after them.", "structure": {"cell": {"a": 13.01, "b": 5.686, "c": 5.719, "beta": 115.34}, "sites": [["Ag", "4c", 0.2474, 0, 0.2932], ["Hg", "2a", 0, 0.567, 0], ["Si", "2b", 0, 0.0476, 0.5], ["Se", "4c", 0.1254, 0.8135, 0.8263], ["S", "4c", 0.1044, 0.2489, 0.3724]], "relaxed_in": "r²SCAN", "starting_structure": "a calculated one from the Open Quantum Materials Database"}, "values": {"conductivity_W_per_m_K": null}, "ground_state": {"method": "r²SCAN", "program": "dft", "energy_above_hull_meV_per_atom": 37, "magnetic_order": "none"}, "notes_on_the_results": {"notes": ["The conductivity isn't settled, since in displacements as large as thermal motion's at 600 K the cubic forces are 32.6% of the harmonic ones, and we trust force constants of the lattice at rest only up to 30%. The fitted force constants give no imaginary phonon.", "Its phonons' widths are on average 36.6% of their frequencies, counting none as over 100%, where we trust this perturbation theory only up to 8%. Without four-phonon scattering, whose calculated rates are unsure once they are so high, the mean width would be 16.7%. The solution itself came to 0.30 W/(m K), as a mean over directions. That and the figures below may be far off, and count as no values. In our tests, crystals that were too anharmonic mostly came out at 0.4 to 0.9 times their measured conductivities, but CuI at 4 times. The force constants were fitted to the forces in 178 randomly displaced supercells, with Born charges found by perturbation theory with r²SCAN.", "By direction, the solution came to 0.31 W/(m K) along a, 0.29 along b and 0.31 along c, and its principal values are 0.29, 0.31 and 0.32. The lowest lies along b.", "The heat capacity is 1.70 MJ/(m³ K). In displacements as large as classical thermal motion's, the cubic forces are 33% of the harmonic ones. The strongest bonds set that figure, which says little of a loosely held atom. Over all the modes, most of which carry little heat, the phonons' widths are on average 36.6% of their frequencies, and would be 16.7% without four-phonon scattering. Four-phonon collisions make 58% of the scattering of those that carry the heat.", "Half of the heat is carried by phonons below 34 cm⁻¹, and nine tenths below 387, in a spectrum that reaches 521 and whose widest gap runs from 298 to 382. Half is carried by free paths of over 0.30 nm, in modes that hold 2.9% of the heat capacity. Half is carried by phonons that are faster than 0.95 km/s, and half by those that live longer than 0.35 ps. These medians follow whichever modes still carry the heat, so more scattering can raise them.", "By frequency, in steps of 50 cm⁻¹ from zero, the shares of the heat are 60, 17, 5, 3, 2, 1, 0, 5, 0 and 3%, with 3% above 500. By branch, counted from the lowest at each wavevector, the first 6 carry 18, 17, 9, 4, 8 and 5%, and the other 18 together 39%.", "These are the 8 modes with the largest shares of the heat on this mesh of 1,210 wavevectors, each with its number of equivalent wavevectors, its frequency, speed and lifetime, and their joint share: branch 1 at q = (0, 0, 1/11), ×2, 8 cm⁻¹, 1.5 km/s, 9.2 ps, 3.6%; branch 2 at q = (1/5, 0, 0), ×2, 10 cm⁻¹, 1.6 km/s, 5.7 ps, 2.5%; branch 1 at q = (1/5, 0, −1/11), ×2, 8 cm⁻¹, 1.6 km/s, 5.1 ps, 2.3%; branch 3 at q = (0, 1/11, 0), ×2, 17 cm⁻¹, 2.8 km/s, 1.4 ps, 1.9%; branch 1 at q = (1/5, 0, 0), ×2, 7 cm⁻¹, 1.4 km/s, 5.0 ps, 1.8%; branch 3 at q = (1/5, 0, 0), ×2, 16 cm⁻¹, 2.0 km/s, 2.0 ps, 1.4%; branch 1 at q = (1/5, 1/11, −1/11), ×4, 10 cm⁻¹, 1.3 km/s, 2.5 ps, 1.3%; branch 2 at q = (1/5, 0, −1/11), ×2, 12 cm⁻¹, 1.8 km/s, 2.2 ps, 1.3%. The modes nearest Γ also stand for the longer waves that the mesh misses, so their shares, and those of the lowest frequencies, depend on the mesh. The four-phonon rates are sampled at random, so the lifetime and share of a mode that is scattered mostly that way can be far off.", "It would be 24% higher without four-phonon scattering, the same with one isotope of each element, and the same by relaxation times, which treat every collision as resisting the flow. Tunnelling between modes gives 88% of it, or 0.27 W/(m K), which is left out of the shares of the heat above. In grains of 100 nm, whose walls scatter every phonon, it is 0.30 W/(m K), or 100% as much. Of the heat in those grains, tunnelling aside, half is carried below 35 cm⁻¹ and nine tenths below 387, and the lowest three branches carry 43%. With the bulk crystal's tunnelling, the conductivity within such a grain is 0.31 W/(m K) along a, 0.29 along b and 0.31 along c. Tunnelling isn't calculated again for the mean values without four-phonon scattering, with one isotope of each element and in grains, but is held at 0.27 W/(m K).", "By the fitted force constants, the lowest optical mode at Γ is 23 cm⁻¹, with 46% of its kinetic energy on Hg, 38% on Ag and 13% on Se; and the lowest mode of the waves that double the cell, at q = (1/2, 1/2, 0), is 14 cm⁻¹, with 55% of its kinetic energy on Ag, 29% on Hg and 12% on Se. Under 40 cm⁻¹ the fit can be off by tens of cm⁻¹, and can hide a weak instability.", "At 600 K its phonons are strongly damped. Heat then also shifts their frequencies, which is left out, and can change the value by a third or more.", "A separate calculation of its harmonic spectrum, by frozen waves, found no imaginary mode at its own wavevectors."]}, "run_times": {"this_property": ["Drawing of randomly displaced supercells: 1 s on 4 vCPUs (Intel Xeon).", "r²SCAN single point, 96 runs: from 7 s (32 atoms, 12 k-points) to 28 s (40 atoms, 9 k-points) on 16 vCPUs (AMD EPYC), summing to 24 min.", "r²SCAN single point, 86 runs: from 14 s (24 atoms, 9 k-points) to 28 s (32 atoms, 9 k-points) on 4 vCPUs (AMD EPYC), summing to 31 min.", "r²SCAN DFPT permittivity and Born charges with their ground state (8 atoms, 128 k-points, 784-point k-mesh for the density and further k-points of its own for the field's response): 3.1 min on 16 vCPUs (AMD EPYC).", "phono3py and FourPhonon, phonon Boltzmann transport with three-phonon scattering and randomly sampled four-phonon processes, after a fit of force constants to given forces (8 atoms, 1,210 three-phonon q-points): 4.8 min on 16 vCPUs (Intel Xeon).", "Together these used 11 vCPU-hours."]}}